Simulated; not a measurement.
{"material": "amorphous Ta₆₄Zr₂₀Ti₁₆ oxide", "nominal_atomic_percent": {"O": 69.88, "Ta": 19.28, "Ti": 4.82, "Zr": 6.02}, "how_its_cells_were_made": "The learned potential PET-MAD-S 1.6 cooled 6 melts of about 102 atoms (starting temperature 3900 to 4500 K) at 86 to 99 K/ps, with its pressure corrected to DFT's, to 45% of their starting temperature, and then to 300 K in a few ps. VASP, in r²SCAN+rVV10 without spin, then relaxed each glass's atoms and volume at 0 K. Springs kept the hot anions from pairing. So fast a quench leaves more disorder than a real glass has, and the composition may really crystallise or unmix.", "cell": "Number 1 of 6. One cell's values scatter about the glass's.", "atoms_in_the_cell": {"O": 72, "Ta": 20, "Ti": 5, "Zr": 6}, "structure": {"method": "A learned potential's quench, last relaxed in r²SCAN+rVV10 by our DFT code.", "cubic_cell_side_angstrom": 11.1, "positions_angstrom": {"O": [[3.31, 0.72, 6.6], [10.77, 9.35, 9.56], [6.91, 2.26, 8.69], [1.77, 2.47, 4.87], [4.83, 6.07, 2.96], [4.86, 6.15, 5.68], [1.99, 2.98, 2.24], [0.12, 5.08, 7.9], [10.69, 1.67, 3.34], [1.48, 9.85, 6.17], [8.82, 4.74, 7.48], [3.83, 9.5, 4.49], [8.58, 0.07, 6.08], [6.15, 0.94, 6.47], [4.08, 2.89, 8.82], [4.05, 4.08, 4.38], [1.66, 11.04, 4.02], [4.42, 6.23, 0.07], [5.69, 3.73, 10.77], [7.16, 10.18, 8.27], [7.81, 1.73, 3.77], [1.74, 0.27, 1.45], [9.13, 7.88, 4.19], [5.02, 8.59, 1.4], [4.59, 1.5, 1.41], [0.88, 2.44, 11.0], [5.9, 5.08, 8.22], [9.15, 3.07, 0.66], [6.86, 9.49, 4.99], [6.11, 7.91, 9.15], [3.16, 3.69, 0.26], [2.39, 7.24, 5.39], [9.64, 10.67, 4.04], [10.38, 6.73, 2.06], [6.96, 1.89, 0.68], [1.35, 5.08, 4.18], [9.23, 8.82, 6.8], [1.8, 10.9, 8.85], [1.43, 2.27, 7.72], [8.63, 2.35, 6.72], [6.28, 3.51, 2.7], [9.33, 7.01, 9.32], [9.38, 0.57, 9.66], [2.58, 7.99, 2.66], [7.37, 5.85, 3.97], [10.9, 1.17, 6.21], [1.56, 8.33, 0.06], [10.22, 3.39, 5.02], [4.91, 8.92, 7.11], [7.88, 5.39, 1.48], [8.06, 9.23, 10.71], [10.12, 0.54, 0.91], [2.07, 5.12, 9.76], [11.06, 4.23, 2.0], [8.02, 4.53, 9.93], [3.77, 6.35, 8.32], [5.16, 0.8, 3.97], [6.52, 3.88, 5.78], [0.52, 8.87, 3.39], [10.9, 5.05, 10.69], [5.81, 10.54, 10.72], [2.45, 4.73, 6.79], [3.29, 1.19, 10.42], [4.75, 0.37, 8.63], [3.57, 9.04, 9.59], [1.96, 6.08, 1.35], [10.63, 9.27, 1.22], [7.63, 8.11, 1.9], [10.05, 3.03, 9.03], [1.39, 7.69, 8.21], [6.9, 10.78, 2.12], [7.18, 7.08, 6.99]], "Ta": [[1.64, 9.09, 9.41], [1.39, 4.37, 0.62], [2.09, 8.96, 4.66], [5.35, 6.99, 7.32], [1.6, 0.8, 5.7], [6.2, 1.43, 2.6], [10.19, 2.04, 10.67], [9.29, 1.42, 4.84], [2.93, 5.38, 5.16], [5.89, 4.7, 4.16], [7.4, 3.88, 0.54], [9.73, 5.23, 9.27], [7.18, 3.83, 7.57], [0.8, 7.78, 1.76], [9.68, 10.12, 10.81], [0.56, 3.42, 3.57], [2.94, 1.37, 8.44], [3.99, 7.04, 1.67], [5.26, 9.66, 9.07], [8.55, 6.81, 2.76]], "Ti": [[7.54, 0.77, 7.48], [1.84, 5.91, 8.17], [6.6, 9.43, 1.03], [2.72, 1.69, 1.04], [8.67, 9.38, 5.17]], "Zr": [[4.19, 4.78, 9.77], [8.13, 8.28, 8.31], [5.25, 10.49, 5.49], [5.34, 1.63, 10.39], [0.11, 10.87, 2.6], [10.66, 3.14, 7.07]]}}, "density": {"method": "The volume that VASP's r²SCAN+rVV10 gave after the learned potential's quench.", "known_error": "It was 4% from the measured density (root mean square) in 45 oxide glasses and dense films.", "g_per_cm3": 6.75}, "thermal_conductivity": {"method": "Calculated by the harmonic theory of Allen and Feldman, in r²SCAN+rVV10 without spin, by our plane-wave PAW DFT code. That relaxed the cell's atoms again at its volume, to 0.003 eV/Å, and found its force constants by perturbation theory, at 500 eV and Γ. They were interpolated to 4×4×4 wavevectors, with the long-ranged forces of the Born charges. A mode's diffusivity sums its couplings to the others by the heat flux, and we gave that sum's delta function a Gaussian's standard deviation of 1.1 meV, which is four spacings of the lower half of the modes. The modes have Bose–Einstein statistics, and the structure is frozen at every temperature. Anharmonicity, the long free paths of sound waves, any electrons' heat and a film's interfaces are left out.", "known_error": "It usually reads low, and it failed its check on films. For about 55 bulk oxide glasses at room temperature, it gave a median 0.8 of the measured value, and 0.65 to 1.1 for eight in ten. About a quarter of those were measured as diffusivities, which we multiplied by our own heat capacities. For 19 oxide and nitride films the median was 0.8 too, but that range was 0.5 to 1.6, and it predicted the changes between one laboratory's films no better than assuming none. In–Zn and In–Ga–Zn oxides read 0.45 to 0.75, and no oxide of Hf or Zr could be checked. Other temperatures are nearly unchecked, and the cold values can be much lower still, as Si₃N₄'s was at 100 K.", "at_300_k_w_per_m_k": 0.73, "along_x_y_and_z_at_300_k_w_per_m_k": [0.732, 0.738, 0.721], "by_temperature_w_per_m_k": {"100 K": 0.372, "150 K": 0.508, "200 K": 0.607, "250 K": 0.678, "300 K": 0.73, "400 K": 0.798, "500 K": 0.837, "600 K": 0.861}}, "dielectric_response": {"method": "Perturbation theory in r²SCAN+rVV10 by our DFT code, on a shifted 2×2×2 mesh, with the ions' part from the harmonic modes at Γ. One soft mode can dominate that part in a cell.", "known_error": "These weren't themselves checked against measurements. In 356 oxide cells both constants were a median 2% above those of a method in VASP, whose static constant erred by about 25% against measured oxides. That one was 1.6 to 1.8 times too high for five of nine films with much La or Zr, and only 0.4 to 0.6 of the four highest measured constants, those of Nb₂O₅, SrTa₂O₆, LaLuO₃ and a bismuth borate.", "electronic_dielectric_constant": 4.5, "static_dielectric_constant": 20.2, "mean_born_charges_e": {"O": -2.53, "Ta": 6.18, "Ti": 5.09, "Zr": 5.46}}, "run_times": ["r²SCAN+rVV10 relaxation, perturbation theory with a field and Allen–Feldman sums in our DFT code (103 atoms): 649 s on 16 vCPUs (AMD EPYC)."]}